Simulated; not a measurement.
{"formula": "MgMoO4", "space_group": "C2/m", "property": "point defect", "of": {"defect": "interstitial Mg"}, "method": {"name": "r²SCAN supercell at one k-point, searched from several starting structures in PBEsol, corrected for its size, and set against HSE06's band edges", "program": "VASP 6.6.1, with our DFT code for the band edges and the permittivity, our DFT code for the search for higher spins, and pydefect 0.10.1 for the correction", "known_error": "This sort of defect wasn't checked systematically, but donors' levels deeper than 0.1 eV were 0.4 eV from measured ones on average, and anion vacancies' 0.6 eV; formation energies were 0.5 eV off for Schottky and Frenkel pairs, nearly all in halides, and a like calculation of neutral oxygen vacancies was 0.8 eV off."}, "notes": ["Charges from +2 to −2 were calculated, in a supercell of 96 atoms whose images lie 10.6 Å apart. There, at one mean-value k-point, away from Γ, VASP relaxed 14 defect structures with PBEsol, and then, with r²SCAN, the best at each charge that the defect held. A relaxation stops, often at its first step in the second functional, once it is predicted to gain under 4 meV more in the first or 8 meV in the second, and that gain is counted. One that runs out of steps may have up to 50 meV left. The size correction (after Kumagai and Oba) uses a static permittivity of 6.8 to 7.3 by axis.", "The remaining notes are on the crystal's structure and ground state.", "In a wide-gap oxide of Ti, V, Nb, Ta, Mo or W, the gap in r²SCAN is typically 0 to 15% below the measured edge of absorption, by our tests."], "caution": "Some of these results are doubtful; see the notes after them.", "values": {"host_band_gap_eV": 5.2, "stable_charges": [2, 1, 0], "further_charges_may_be_stable": true, "transition_levels": [{"charges": "+2/+1", "above_valence_band_eV": 3.25, "below_conduction_band_eV": 1.94}, {"charges": "+1/0", "above_valence_band_eV": 4.02, "below_conduction_band_eV": 1.17}], "formation_energy_with_fermi_level_at_valence_band_top_eV": {"+2": -4.31, "+1": -1.05, "0": 2.97}, "formation_energy_with_fermi_level_in_mid_gap_eV": 0.89, "growth_for_these_energies": {"favours_the_defect": "most", "chemical_potentials_from_elements_at_0_K_eV": {"Mg": -3.52}, "in_equilibrium_with": ["solid MgO from the Materials Project", "solid Mg₂Mo₃O₈ from our own calculations"]}, "opposite_growth": {"chemical_potentials_from_elements_at_0_K_eV": {"Mg": -5.57}, "in_equilibrium_with": ["O₂ gas at 1000 K and 1 bar", "solid MoO₃ from the Materials Project"], "adds_to_formation_energy_eV": 2.05}, "unpaired_electrons": {"+2": 0, "+1": 1, "0": 2}, "capture_of_a_carrier": {"charge_before": 1, "captures": "hole", "zero_phonon_line_eV": 3.25, "relaxation_energy_eV": null, "mean_phonon_energy_meV": null, "huang_rhys_factor": null, "classical_barrier_to_nonradiative_capture_eV": null, "emission_peak_if_radiative_eV": null, "emission_width_at_300_K_eV": null}}, "structure": {"cell": {"a": 10.289, "b": 9.276, "c": 7.042, "beta": 107.12}, "sites": [["Mg", "4g", 0, 0.1793, 0], ["Mg", "4i", 0.201, 0, 0.3579], ["Mo", "4h", 0, 0.2496, 0.5], ["Mo", "4i", 0.2697, 0, 0.905], ["O", "4i", 0.1407, 0, 0.0392], ["O", "4i", 0.1995, 0, 0.6453], ["O", "8j", 0.0417, 0.1527, 0.3037], ["O", "8j", 0.1343, 0.3441, 0.0282], ["O", "8j", 0.1419, 0.3555, 0.6084]], "relaxed_in": "r²SCAN", "starting_structure": "a measured one from the Crystallography Open Database"}, "ground_state": {"method": "r²SCAN", "program": "our DFT code", "energy_above_hull_meV_per_atom": 0, "magnetic_order": "none"}, "notes_on_the_results": {"notes": ["Aligned by the mean electrostatic potential, HSE06's valence-band top lies 0.72 eV below r²SCAN's, and its conduction-band bottom 0.38 eV above r²SCAN's, whose gap is 4.10 eV with the supercell's settings. Unless it is said below, a deep level stays put while those edges move, so its depth changes by that edge's shift.", "At a charge of +2, it has 5 O at 1.95 to 2.08 Å. At a charge of +1, with one unpaired electron and 86% of the atoms' spin on two Mo, it has 5 O at 1.98 to 2.01 Å. At a charge of 0, with two unpaired electrons and 81% of the atoms' spin on two Mo, it has 5 O at 1.95 to 2.01 Å. At a charge of −1, with three unpaired electrons and 80% of the atoms' spin on three Mo, it has 5 O at 1.94 to 2.02 Å.", "From its element at 0 K, whatever else that would form, it costs 3.52 eV less.", "Where a closed shell's last filled and first empty orbitals lay close in energy and were at least partly localised, our DFT code relaxed it in r²SCAN both without spin and as a triplet. For the charge of 0, where they lay 0.12 eV apart, the triplet was then relaxed in VASP too, and there it lies 0.51 eV lower than the closed shell, and so takes its place. No state with opposed spins and no net moment was sought.", "At a charge of +1 the defect can capture a hole from the valence-band top, which frees 3.25 eV. The energy that the atoms then give to phonons is too sensitive to the small forces that were left on the initial structure, so it isn't given, and nor is what follows from it. Any error in HSE06's gap passes into these energies. The hole is taken from its band's edge, though by this method it first traps itself in this crystal, by 0.75 eV, which would lower the zero-phonon line by as much.", "At a charge of −1 the defect has more electrons than its kind usually holds. The extra electrons may be trapped on the host's atoms beside it, and no run shows whether they would be lower if trapped far away.", "This method gives each carrier all of its band edge's move from r²SCAN to HSE06, or none of it, though a carrier may really take a part. Carriers in a wide orbital are given all of it, which raises the calculated state by 0.4 eV at a charge of −2, and may be too much. So the energy at a charge of −2 turns on that, and isn't settled.", "At a charge of −1, but for the move of the conduction-band bottom to HSE06's, electrons are bound hardly more deeply than in the perfect crystal, if at all, and may lie on the host. So that charge isn't counted. Whether a charge more negative than 0 is stable isn't known, since that turns on an energy that this method can't give.", "These numbers aren't settled, and are only for information. With the Fermi level at the valence-band top, the formation energy came out at 7.72 eV at a charge of −1 and 14.36 eV at −2. Counted from the valence-band top, the runs put the level (0/−1) at 4.75 eV.", "O₂ is taken as no richer than at 1000 K and 1 bar, and all else is at 0 K. With the Fermi level less than 2.15 eV above the valence-band top its energy is below zero, so it would form until it had pushed the Fermi level back.", "Each charge's spin was chosen in PBEsol, unless a triplet was run as above, and at a k-point that splits degenerate levels, so a higher one may be the true one. Only its likeliest places were calculated, so a lower one may have been missed. Only the nearest neighbours are listed, so longer bonds may be left out. In such a compound of Mo, HSE06's gap may be too wide as well as too narrow, and the levels' depths err with it. The edges' error also passes into the formation energies of charged states, and of those with a shallow or localised carrier."]}, "run_times": {"this_property": ["Our DFT code, r²SCAN single point (24 atoms, 36 k-points): 21 s on 4 vCPUs (Intel Xeon Platinum 8259CL).", "Our DFT code, HSE06 single point with band energies (24 atoms, 18 k-points, bands at 5 k-points): 87 s on 16 vCPUs (AMD EPYC).", "Our DFT code, r²SCAN single point with band energies (24 atoms, 75 k-points, bands at 4 k-points): 7 s on 16 vCPUs (AMD EPYC).", "Our DFT code, r²SCAN DFPT Γ-point phonons, permittivity and Born charges with their ground state (24 atoms, 36 k-points, further k-points of its own for the field's response): 3.5 min on 4 vCPUs (Intel Xeon Platinum 8375C).", "pydefect, finite-size charge corrections, 17 runs: 2 to 5 s each on 4 vCPUs, summing to 46 s.", "Our DFT code, r²SCAN relaxation of a supercell's atoms, to compare its spins, 2 runs (97 atoms, 1 k-point): 3.0 min (2 steps) and 14 min (spin-polarised, 5 steps) on 4 vCPUs (Intel Xeon).", "Its runs, timed or not, include those on the perfect crystal, and any on an element, but not those behind its hull of competing phases."]}}